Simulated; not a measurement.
{"formula": "Hg3OsF6", "space_group": "C2/m", "property": "Bader charges", "method": {"name": "r²SCAN+rVV10, with Bader's analysis of the density", "program": "our DFT code", "known_error": "In our tests on over 100 crystals, our DFT code's and VASP's mean charges of an element differed by 0.01 e in the median, and by about 0.3 e at most, in perchlorates, where our DFT code's match a calculation with all the electrons."}, "notes": ["A Bader charge is not an oxidation state: in a salt it's usually smaller, and in an alloy it also counts how the atoms share the space.", "Our own script averages the atoms' charges, and gives any maximum of the density on a bond between two like atoms of a non-metal or metalloid to those atoms.", "Electrons between the atoms, as in an electride, count as an atom's unless the density has a maximum there.", "The values leave out spin–orbit coupling.", "The remaining notes are on the crystal's structure and ground state.", "Without a U, r²SCAN+rVV10 can turn an insulating oxide or halide with moments into a metal.", "The magnetic orders were compared without spin–orbit coupling, which is strong on Os, and can change which is lowest.", "r²SCAN+rVV10 can give a metal moments that are too large, or that the real one lacks, and can choose the wrong order."], "caution": "The crystal's structure or ground state is in some doubt; see the notes after the results.", "values": {"mean_charges_e": {"Hg": 0.32, "Os": 2.74, "F": -0.62}, "mean_basin_volumes_Å3": {"Hg": 22.4, "Os": 10.4, "F": 14.0}}, "structure": {"cell": {"a": 5.072, "b": 8.645, "c": 7.373, "beta": 93.36}, "sites": [["Hg", "2a", 0, 0, 0], ["Hg", "4g", 0, 0.3333, 0], ["Os", "2c", 0, 0, 0.5], ["F", "4i", 0.2887, 0, 0.3488], ["F", "8j", 0.1617, 0.1524, 0.6533]], "relaxed_in": "r²SCAN+rVV10", "starting_structure": "a calculated one from the Alexandria database"}, "ground_state": {"method": "r²SCAN+rVV10", "program": "our DFT code", "energy_above_hull_meV_per_atom": 26, "magnetic_order": "antiferromagnetic", "kind_of_order_is_decided_in_this_method": false}, "notes_on_the_results": {"notes": ["The remaining notes are on the crystal's structure and ground state.", "The crystal's relaxation began in space group P-31m with 10 atoms in the primitive cell, and didn't keep that symmetry.", "The magnetic order is undecided, since the lowest states are too close to rank with confidence."]}, "run_times": {"this_property": ["Our DFT code, r²SCAN+rVV10 single point with Bader charges (20 atoms, 324 k-points, spin-polarised): 2.9 min on 16 vCPUs (Intel Xeon)."]}}